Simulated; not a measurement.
{"formula": "ScHBr2", "space_group": "P6_3/mmc", "property": "band gap", "method": {"name": "HSE06, without phonons or spin–orbit coupling, but for the values that name the coupling", "program": "dft", "known_error": "In our tests on 150 semiconductors to which it gave 1 to 4 eV, HSE06 missed the measured gap by 0.3 eV on average, and was up to about 1 eV too narrow in ionic ones."}, "notes": ["HSE06's band edges were sought on its k-mesh, at points where the ground state's bands lie at or near their edges, and where its own levels pointed to a narrower gap. So a place that symmetry doesn't fix is usually taken from those bands, and is only rough.", "Coordinates of k are in the reciprocal axes of the conventional cell."], "values": {"band_gap_eV": 3.53, "gap_type": "indirect", "valence_top_at": "Γ", "conduction_bottom_at": "near k = (0.13, 0.1, 0)", "least_direct_gap_eV": 3.71, "least_direct_gap_at": "near k = (0.08, 0, 0)", "band_gap_with_spin_orbit_eV": 3.5}, "structure": {"cell": {"a": 3.586, "c": 13.838}, "sites": [["Sc", "2b", 0, 0, 0.25], ["H", "2c", "1/3", "2/3", 0.25], ["Br", "4f", "1/3", "2/3", 0.6173]], "relaxed_in": "r²SCAN+rVV10", "starting_structure": "a calculated one from the Open Quantum Materials Database"}, "ground_state": {"method": "r²SCAN+rVV10", "program": "dft", "energy_above_hull_meV_per_atom": 0, "band_gap_eV": 2.84, "magnetic_order": "none"}, "notes_on_the_results": {"notes": ["The gap with spin–orbit coupling is HSE06's, less the 0.03 eV that the coupling takes from the gap in r²SCAN on this structure."]}, "run_times": {"this_property": ["HSE06 single point with band energies (8 atoms, 98 k-points, bands at 2 k-points): 13 s on 16 vCPUs (Intel Xeon).", "r²SCAN single point, 2 runs (8 atoms): 7 s (98 k-points) and 9 s (363 k-points) on 4 vCPUs (Intel Xeon).", "r²SCAN single point with band energies, 2 runs (8 atoms, 98 k-points): 5 s (bands at 14 k-points) and 9 s (bands at 53 k-points) on 4 vCPUs (Intel Xeon).", "r²SCAN+SOC single point with band energies (8 atoms, 98 k-points, with a search for the band edges over many further k-points): 6 s on 16 vCPUs (Intel Xeon).", "Together these used 7.1 vCPU-minutes.", "Of these, the runs added for a study of the band edges with spin–orbit coupling (methods run: r²SCAN, r²SCAN+SOC) used 3.6 vCPU-minutes.", "A calculation may also rest on runs that weren't added for it."]}}